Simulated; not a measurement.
{"formula": "Na2CaPuBr8", "space_group": "P2/m", "property": "band gap", "method": {"name": "HSE06, without phonons or spin–orbit coupling", "program": "dft", "known_error": "We have no test on such magnets, and in our tests on four magnetic dioxides of actinides HSE06 missed the measured gap by 0.3 eV on average."}, "notes": ["The least direct gap is taken within one spin.", "HSE06's band edges were sought on its k-mesh, at points where the ground state's bands lie at or near their edges, and where its own levels pointed to a narrower gap. So a place that symmetry doesn't fix is usually taken from those bands, and is only rough.", "Spin–orbit coupling, which is left out, splits a partly filled f shell, and may change this gap markedly.", "Coordinates of k are in the reciprocal axes of the conventional cell.", "The remaining notes are on the crystal's structure and ground state.", "A partly filled 5f shell has several states in r²SCAN, and a calculation can end in one that is up to 0.1 eV per atom above the lowest, with another gap and another ranking of the magnetic orders.", "r²SCAN puts the filled 5f levels of plutonium too high and the empty ones too low, so the real gap may be much wider than r²SCAN's, as it was by 1.5 to 2 eV in our tests of three dioxides.", "r²SCAN+rVV10 can choose the wrong magnetic order, or give one to a crystal that really has none."], "caution": "The crystal's structure or ground state is in some doubt; see the notes after the results.", "structure": {"cell": {"a": 6.463, "b": 8.614, "c": 6.908, "beta": 91.98}, "sites": [["Na", "2i", 0, 0.2382, 0], ["Ca", "1g", 0.5, 0, 0.5], ["Pu", "1h", 0.5, 0.5, 0.5], ["Br", "2m", 0.2435, 0, 0.1692], ["Br", "2n", 0.2515, 0.5, 0.1691], ["Br", "4o", 0.2621, 0.2637, 0.6503]], "relaxed_in": "r²SCAN+rVV10", "starting_structure": "a calculated one from the Alexandria database"}, "values": {"band_gap_eV": 1.36, "gap_type": "indirect, but nearly direct", "valence_top_at": "zone-boundary point k = (0.5, 0, 0)", "conduction_bottom_at": "near k = (0.28, 0, 0.25)", "least_direct_gap_eV": 1.37, "least_direct_gap_at": "zone-boundary point k = (0.5, 0, 0)", "band_gap_with_spin_orbit_eV": null}, "ground_state": {"method": "r²SCAN+rVV10", "program": "dft", "energy_above_hull_meV_per_atom": 37, "band_gap_eV": 0.55, "band_gap_with_spin_orbit_eV": 0.69, "magnetic_order": "ferromagnetic", "kind_of_order_is_decided_in_this_method": false}, "notes_on_the_results": {"notes": ["Both edges belong to the majority spin.", "HSE06 with spin–orbit coupling isn't set up here for magnets. The change that the coupling makes in r²SCAN+rVV10 would leave a gap of 1.50 eV, but what it does to this partly filled shell there needn't hold in HSE06.", "The remaining notes are on the crystal's structure and ground state.", "The ground state's moments on plutonium are the spins alone, without the orbital moments that spin–orbit coupling brings. The real moments on plutonium, and their order, may be quite different, or they may vanish.", "The magnetic order is undecided, since the lowest states are too close to rank with confidence."]}, "run_times": {"this_property": ["HSE06 single point with band energies, 2 runs (12 atoms, 24 k-points, bands at 5 k-points, spin-polarised): 8.2 to 10 min each on 16 vCPUs (Intel Xeon).", "PBEsol+U single point, 3 runs (12 atoms, 8 k-points, spin-polarised): 24 s to 1.7 min each on 4 vCPUs (Intel Xeon), summing to 2.8 min.", "PBEsol+U search for the lowest filling of the orbitals (12 atoms, 8 k-points, spin-polarised, light settings): 5.0 min on 4 vCPUs (Intel Xeon).", "Together these used 5.5 vCPU-hours."]}}